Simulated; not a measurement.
{"formula": "ZrNiBi", "space_group": "F-43m", "property": "electron–phonon coupling and superconductivity", "method": {"name": "Harmonic phonons and their coupling to the electrons by linear response in PBEsol, with spin–orbit coupling, and then the isotropic Eliashberg equations, with an assumed μ* of 0.13, the conventional value (arXiv:cond-mat/9604124), which we take at the phonons' root mean square energy", "program": "dft", "known_error": "In our tests on 11 heavy superconductors it gave 0.4 to 3.4 times the measured transition temperatures, and typically 0.8 times."}, "notes": ["The mesh of phonons stands for a supercell 13 Å wide. The electrons' smearing of 0.4 eV, with which the phonons were calculated, can hide a weak charge-density wave. For the sums over the Fermi surface, the phonons and their coupling were interpolated onto a much denser mesh.", "In our test, V and two compounds of Ni got three to five times their measured transitions, and other crystals that are rich in V, Cr or Ni may too.", "Our own script gets the gap at 0 K, which is Δ and not 2Δ, from the isotropic transition by Mitrović's fit, the coherence length from that gap, and the penetration depth from λ and the plasma energy, as means over directions for a crystal without defects.", "It's in PBEsol since we don't run r²SCAN's linear response with spin–orbit coupling.", "The remaining notes are on the crystal's structure and ground state.", "A real form can lie above another if it is made at high pressure or temperature. DFT can also misrank two forms, as r²SCAN puts rutile above anatase, and hcp Co above bcc."], "caution": "Some of these results are doubtful; see the notes after them.", "structure": {"cell": {"a": 6.24}, "sites": [["Zr", "4a", 0, 0, 0], ["Ni", "4c", 0.25, 0.25, 0.25], ["Bi", "4b", 0.5, 0.5, 0.5]], "relaxed_in": "r²SCAN", "starting_structure": "a calculated one from the Materials Project"}, "values": {"electron_phonon_coupling_lambda": 0.61, "lambda_by_the_element_that_moves": {"Zr": 0.2, "Ni": 0.15, "Bi": 0.26}, "three_lowest_branches_share_of_lambda_percent": 53, "most_strongly_coupled_share_of_the_zone_that_gives_half_of_lambda_percent": 35, "superconducting_temperature_K": 2.0, "superconducting_temperature_at_other_mu_star_K": {"0.10": 3.0, "0.16": 1.3}, "superconducting_temperature_anisotropic_K": 2.1, "superconducting_temperature_by_mcmillans_formula_K": 2.2, "superconducting_temperature_by_allen_and_dynes_formula_K": 2.3, "superconducting_gap_meV": 0.31, "gap_spread_percent": 38, "london_penetration_depth_nm": 62, "coherence_length_nm": 180, "sommerfeld_coefficient_with_phonon_enhancement_mJ_per_K2_per_mol_of_formula_units": 7.4, "states_of_both_spins_at_fermi_level_per_eV_per_atom": 0.65, "plasma_energy_eV": 4.0, "root_mean_square_fermi_speed_1e6_m_per_s": 0.43, "coupling_weighted_logarithmic_mean_phonon_energy_meV": 11, "coupling_weighted_root_mean_square_phonon_energy_meV": 14, "lambda_times_mean_square_phonon_energy_meV2": 110, "phonon_energy_below_which_half_of_lambda_lies_meV": 11, "highest_phonon_energy_meV": 24}, "ground_state": {"method": "r²SCAN", "program": "dft", "energy_above_hull_meV_per_atom": 88, "magnetic_order": "none"}, "notes_on_the_results": {"notes": ["The values aren't for the structure given, but for the one to which it relaxes again in PBEsol without spin–orbit coupling, where its volume is 2.2% smaller.", "The anisotropic transition temperature is from equations that let the gap vary over the Fermi surface, and follow the density of states away from the Fermi level. At a quarter of that temperature, the middle 90% of the states at the Fermi level have gaps of 0.24 to 0.36 meV, a spread of 38% of their mean.", "With an eighth of the points on the mesh for the Fermi surface, λ comes out within 1%, and the transition within 0.1 K. The full mesh's density of states is within 3% of the converged one. The phonons' own mesh wasn't refined. The phonons were calculated directly at none of the wavevectors that would double the primitive cell, so an instability there could be missed.", "The remaining notes are on the crystal's structure and ground state.", "Another structure of this formula, one from Alexandria in space group Pmma, lies 43 meV per atom below the crystal."]}, "run_times": {"this_property": ["PBEsol single point (3 atoms, 5×5×5 k-mesh): 4 s on 4 vCPUs (AMD EPYC).", "PBEsol relaxation, 2 runs (3 atoms): 8 s (9×9×9 k-mesh, 5 steps) and 8 s (15×15×15 k-mesh, 4 steps) on 4 vCPUs (AMD EPYC).", "PBEsol+SOC DFPT electron–phonon coupling with its ground state, Boltzmann resistivity and Eliashberg equations (3 atoms, 9×9×9 k-mesh, 3×3×3 q-mesh, 22×22×22 fine k- and q-mesh): 10 min on 60 vCPUs (Intel Xeon).", "Together these used 10 vCPU-hours."]}}